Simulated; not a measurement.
{"formula": "Ni2Pd4As3", "space_group": "Amm2", "property": "orbital make-up of the electronic states", "method": {"name": "r²SCAN, with Löwdin's projections of the states", "program": "our DFT code", "known_error": "In our tests on 61 crystals, our DFT code and VASP agreed within 0.05 eV on a centre and 1 point on a share nine times in ten, but another choice of orbitals often changes a share by 10 to 60% of itself, and typically moves a centre by 0.1 eV, or by 0.3 for an early metal's d and 0.7 for a metal's p."}, "notes": ["Our DFT code projects the states on free atoms' orbitals, made orthogonal by Löwdin's method, and our own script averages over energy, so counts and shares are approximate.", "A shell's centre is the mean energy of the middle 80% of its filled states, over all its element's atoms, and its marks are the means around their 10% and 90% points. Its count includes its share of the bonds, so a formally empty shell has one too.", "Energies are from the Fermi level, and states are counted down to −12 eV, or −17 for As 4s and As 4p. A shell may have gaps between its marks, so its centre is a mean and needn't be a level. Weight in a distant band can pull a mark far out, and the centre too.", "Densities of states are of both spins, and are converged to about 5%, except beside narrow peaks and in dips. Those at the Fermi level are averaged over about 0.1 eV, so beside a steep edge they take in its tail.", "The rest of the states lies in shells that aren't named, such as most elements' outer s, or in no orbital, as between the atoms. Most metals' empty p shells aren't projected on, so their neighbours' counts and shares take in part of that weight."], "values": {"filled_shells": {"Ni 3d": {"electrons_per_atom": 8.9, "centre_eV": -2.26, "lower_mark_eV": -4.2, "upper_mark_eV": -1.1}, "Pd 4d": {"electrons_per_atom": 9.2, "centre_eV": -3.45, "lower_mark_eV": -5.7, "upper_mark_eV": -1.6}, "As 4s": {"electrons_per_atom": 1.6, "centre_eV": -12.38, "lower_mark_eV": -13.5, "upper_mark_eV": -5.3}, "As 4p": {"electrons_per_atom": 3.6, "centre_eV": -5.09, "lower_mark_eV": -7.1, "upper_mark_eV": -1.3}}, "states_at_the_fermi_level_per_eV_per_atom": 0.6, "mean_states_per_eV_per_atom_in_ranges_from_the_fermi_level": {"−1.5 to 0 eV": 0.59, "−0.3 to 0 eV": 0.54, "0 to 0.3 eV": 0.57, "0 to 1.5 eV": 0.46}, "shares_at_the_fermi_level_percent": {"Pd 4d": 30, "Ni 3d": 28, "As 4p": 28, "As 4s": 7, "the rest": 7}, "states_at_the_fermi_level_per_eV_per_atom_of_its_element": {"Ni 3d": 0.76, "Pd 4d": 0.41, "As 4s": 0.13, "As 4p": 0.5}}, "structure": {"cell": {"a": 3.74, "b": 10.634, "c": 6.528}, "sites": [["Ni", "4d", 0, 0.1265, 0], ["Pd", "2a", 0, 0, 0.3842], ["Pd", "2b", 0.5, 0, 0.7283], ["Pd", "4e", 0.5, 0.2061, 0.3299], ["As", "2b", 0.5, 0, 0.1117], ["As", "4d", 0, 0.1719, 0.6434]], "relaxed_in": "r²SCAN", "starting_structure": "a calculated one from the Materials Project"}, "ground_state": {"method": "r²SCAN", "program": "our DFT code", "energy_above_hull_meV_per_atom": 32, "magnetic_order": "none"}, "notes_on_the_results": {"notes": ["Within 1.5 eV of the Fermi level the density of states, per eV and atom and averaged over about 0.1 eV, is highest (1.56) at the lower end of that range. Within 1.5 eV of the Fermi level it is lowest (0.24) at −0.60 eV."]}, "run_times": {"this_property": ["Our DFT code, r²SCAN single point with density of states (9 atoms, 490 k-points, 2,592-point k-mesh for the density of states): 65 s on 16 vCPUs (AMD EPYC)."]}}